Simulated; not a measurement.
{"formula": "FeTaO4", "space_group": "Pnc2", "property": "electric field gradients and quadrupole couplings", "method": {"name": "r²SCAN+U (U = 2.5 eV on Fe)", "program": "dft", "known_error": "In our tests on 74 crystals, none a known magnet or with a U, 83 quadrupole couplings lay typically 10% from the measured ones, but small ones can be far off, and in four salts with nearly degenerate d orbitals Fe's Mössbauer splittings were mostly 1.6 to 3 times too large."}, "notes": ["The gradients are for atoms at rest. Vzz is the tensor's principal value of largest size. A coupling is the size of eQVzz/h, for the isotope's tabulated quadrupole moment Q (Stone, IAEA, INDC(NDS)-0833, 2021). A site's number counts its element's sites in the structure's order.", "Spin–orbit coupling is left out, which can move the gradients at and beside Ta. In our tests it moved some heavy elements' by next to nothing, and Bi's in Bi₂Se₃ by over half.", "The gradients are those of the magnetic state, whose order, uneven filling of the orbitals or slight distortion can give a site a gradient or an asymmetry that the structure's symmetry forbids. Where it makes a site's atoms differ, the largest is given. An NQR line leaves out the hyperfine field of that order, which would split it.", "The remaining notes are on the crystal's structure and ground state.", "In our tests on oxides, the gap in r²SCAN with a U missed measured ones by 0.5 eV on average, and was about as often too wide as too narrow.", "r²SCAN+U can choose the wrong magnetic order, or give one to a crystal that really has none."], "caution": "Some of these results are doubtful; see the notes after them.", "values": {"sites": {"Fe": {"Vzz_1e21_V_per_m2": -2.23, "asymmetry": 0.02}, "Ta": {"Vzz_1e21_V_per_m2": 21.6, "asymmetry": 0.7, "isotope": "181Ta", "quadrupole_coupling_size_MHz": 1654, "highest_NQR_line_MHz": 336}, "O1": {"Vzz_1e21_V_per_m2": -4.39, "asymmetry": 0.97, "Vzz_axis": "at 67° to its shortest bond (to Ta)", "isotope": "17O", "quadrupole_coupling_size_MHz": 2.72, "highest_NQR_line_MHz": 0.722}, "O2": {"Vzz_1e21_V_per_m2": -3.17, "asymmetry": 0.09, "Vzz_axis": "at 86° to its shortest bond (to Ta)", "isotope": "17O", "quadrupole_coupling_size_MHz": 1.96, "highest_NQR_line_MHz": 0.588}}}, "structure": {"cell": {"a": 5.005, "b": 4.666, "c": 5.624}, "sites": [["Fe", "2a", 0, 0, 0], ["Ta", "2b", 0.5, 0, 0.3474], ["O", "4c", 0.1775, 0.2245, 0.2809], ["O", "4c", 0.3361, 0.7297, 0.5546]], "relaxed_in": "r²SCAN+U (U = 2.5 eV on Fe)", "starting_structure": "a calculated one from the Alexandria database"}, "ground_state": {"method": "r²SCAN+U", "program": "dft", "energy_above_hull_meV_per_atom": 13, "magnetic_order": "antiferromagnetic"}, "notes_on_the_results": {"notes": ["By Löwdin's projections, O1's p orbital along the axis of Vzz holds 1.75 electrons, and the two across it 1.67 each on average; O2's p orbital along the axis of Vzz holds 1.72 electrons, and the two across it 1.65 each on average. These counts move charge from anions to cations, so they compare only between sites with like neighbours, and to about 0.03 electron. In our tests an imbalance of under 0.2 electron followed the gradient poorly.", "Where the asymmetry is near 1, Vzz's sign and axis say little.", "The remaining notes are on the crystal's structure and ground state.", "The crystal lies 13 meV per atom above another structure of this formula, one from the Materials Project in space group P2/c."]}, "run_times": {"this_property": ["r²SCAN+U single point with electric field gradients (12 atoms, 300 k-points, spin-polarised): 45 s on 16 vCPUs (Intel Xeon).", "r²SCAN+U single point (12 atoms, 300 k-points, spin-polarised): 54 s on 16 vCPUs (Intel Xeon).", "Together these used 26 vCPU-minutes."]}}